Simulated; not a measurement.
{"formula": "Mg3Ir2Ga9", "space_group": "Immm", "property": "Mössbauer parameters", "of": {"nucleus": "193Ir"}, "method": {"name": "r²SCAN", "program": "dft", "known_error": "These runs use's own PAW data, which differ from the ground state's."}, "notes": ["Spin–orbit coupling is left out, which can move the gradients at and beside Ir. In our tests it moved some heavy elements' by next to nothing, and Bi's in Bi₂Se₃ by over half."], "structure": {"cell": {"a": 4.115, "b": 9.736, "c": 11.634}, "sites": [["Mg", "2a", 0, 0, 0], ["Mg", "4i", 0, 0, 0.2958], ["Ir", "4h", 0, 0.159, 0.5], ["Ga", "2d", 0.5, 0, 0.5], ["Ga", "8l", 0, 0.2881, 0.1404], ["Ga", "8l", 0, 0.3691, 0.357]], "relaxed_in": "r²SCAN", "starting_structure": "a calculated one from the Alexandria database"}, "values": {"sites": {"Ir": {"isomer_shift_mm_per_s": -0.62, "quadrupole_splitting_mm_per_s": 0.85, "Vzz_1e21_V_per_m2": 5.09, "asymmetry": 0.72, "Vzz_axis": "along b"}}}, "ground_state": {"method": "r²SCAN", "program": "dft", "energy_above_hull_meV_per_atom": 75, "magnetic_order": "none"}, "notes_on_the_results": {"notes": ["The parameters are for atoms at rest. Velocities are for the γ ray of 73 keV. The splitting has the sign of eQVzz, for the ground level's tabulated quadrupole moment Q of +751 mb (Stone, IAEA, INDC(NDS)-0833, 2021).", "At Ir, a coarser mesh of k-points changes the quadrupole splitting by 0.06 mm/s.", "By Löwdin's projections in the DFT code, Ir's d orbitals hold 8.21 electrons, and dxy + dx²−y² − (dxz + dyz)/2 − dz² is +0.02, with z along the axis of Vzz. These counts move charge from anions to cations, so they compare only between sites with like neighbours, and to about 0.03 electron. A positive imbalance makes Vzz more positive, but uneven p orbitals, which aren't counted, often outweigh it.", "The isomer shift is against Ir metal, from the density at the nucleus by a straight line that is fitted to the measured shifts of 7 sites. So few sites make the known error itself unsure, and five of them are complex ions, which we calculated in salts of our own choice."]}, "run_times": {"this_property": ["r²SCAN single point with electric field gradients (14 atoms, 864 k-points): 2.1 min on 4 vCPUs (Intel Xeon).", "r²SCAN single point with electric field gradients on a coarser k-mesh as a check (14 atoms, 375 k-points): 54 s on 4 vCPUs (Intel Xeon).", "r²SCAN single point (14 atoms, 375 k-points): 19 s on 16 vCPUs (AMD EPYC).", "Together these used 17 vCPU-minutes."]}}